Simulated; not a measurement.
{"series": "3 layers of WS₂", "what_changes": "the stacking", "about": "These values are gathered from the members' own records, and the series may have further members that aren't given here. A pair of members is compared in the methods that have both. The methods disagree on it if two put it in opposite orders, each by more than any stated margin, and it's otherwise too close to tell if one is within that margin. Signs are counted likewise. A percentage is null where the mean size is within the margin. Agreement between methods doesn't show that they're right.", "quantities": [{"quantity": "the potential's step, in mV", "methods_and_checks": ["Plane-wave PAW DFT in VASP, for free-standing layers with static nuclei, each in its method's own structure. Any values in HSE06 or the RPA are instead single points on the r²SCAN+rVV10 structures. Each layer's type of structure is assumed, and it may never have been made in that form. A stacking's letters are its planes' sites from the bottom, with capitals for the anions and a space between layers. A step is the electrostatic potential in the vacuum above less that below. r²SCAN+rVV10's steps are 10% off measured ones in bilayers and 20% in thicker stacks, for BN and dichalcogenides. It puts MoS₂'s above those of WS₂, MoSe₂ and WSe₂, where the one study of all four puts it lowest. Binding energies and gaps weren't checked against measurements. "], "members": [{"member": "AbA BaB AbA", "r²SCAN+rVV10": 0.0, "LDA": 0.0, "HSE06-D3(BJ)": 0.0}, {"member": "AbA BcB AbA", "r²SCAN+rVV10": 0.0, "LDA": 0.0, "HSE06-D3(BJ)": 0.0}, {"member": "AbA BcB CaC", "r²SCAN+rVV10": -107.9, "LDA": -159.1, "HSE06-D3(BJ)": -97.0}, {"member": "AbA BcB CbC", "r²SCAN+rVV10": -54.2, "LDA": -79.4, "HSE06-D3(BJ)": -48.8}, {"member": "AbA CaC AbA", "r²SCAN+rVV10": 0.0, "LDA": 0.0, "HSE06-D3(BJ)": 0.0}, {"member": "AbA CaC AcA", "r²SCAN+rVV10": 54.3, "LDA": 79.3, "HSE06-D3(BJ)": 48.7}], "agreement": {"margin": 2.0, "all methods": {"on_each_member's_sign": {"agree": 3, "disagree": 0, "too_close_to_tell": 3}, "on_each_pair's_order": {"agree": 12, "disagree": 0, "too_close_to_tell": 3}}, "LDA against r²SCAN+rVV10": {"on_each_member's_sign": {"agree": 3, "disagree": 0, "too_close_to_tell": 3}, "on_each_pair's_order": {"agree": 12, "disagree": 0, "too_close_to_tell": 3}, "mean_difference": -8.57, "mean_absolute_difference_as_percent_of_the_mean_size": 46.9, "mean_absolute_difference_in_changes_between_members_as_percent_of_their_mean_size": 46.9}, "HSE06-D3(BJ) against r²SCAN+rVV10": {"on_each_member's_sign": {"agree": 3, "disagree": 0, "too_close_to_tell": 3}, "on_each_pair's_order": {"agree": 12, "disagree": 0, "too_close_to_tell": 3}, "mean_difference": 1.78, "mean_absolute_difference_as_percent_of_the_mean_size": 10.1, "mean_absolute_difference_in_changes_between_members_as_percent_of_their_mean_size": 10.1}}}, {"quantity": "the binding energy per interface, in meV/Å²"}, {"quantity": "the gap, in eV", "methods_and_checks": ["Plane-wave PAW DFT in VASP, for free-standing layers with static nuclei, each in its method's own structure. Any values in HSE06 or the RPA are instead single points on the r²SCAN+rVV10 structures. Each layer's type of structure is assumed, and it may never have been made in that form. A stacking's letters are its planes' sites from the bottom, with capitals for the anions and a space between layers. A step is the electrostatic potential in the vacuum above less that below. r²SCAN+rVV10's steps are 10% off measured ones in bilayers and 20% in thicker stacks, for BN and dichalcogenides. It puts MoS₂'s above those of WS₂, MoSe₂ and WSe₂, where the one study of all four puts it lowest. Binding energies and gaps weren't checked against measurements. "], "members": [{"member": "AbA BaB AbA", "r²SCAN+rVV10": 1.371, "LDA": 1.085, "HSE06": 1.81}, {"member": "AbA BcB AbA", "r²SCAN+rVV10": 1.377, "LDA": 1.106, "HSE06": 1.771}, {"member": "AbA BcB CaC", "r²SCAN+rVV10": 1.352, "LDA": 1.098, "HSE06": 1.749}, {"member": "AbA BcB CbC", "r²SCAN+rVV10": 1.372, "LDA": 1.094, "HSE06": 1.767}, {"member": "AbA CaC AbA", "r²SCAN+rVV10": 1.383, "LDA": 1.116, "HSE06": 1.776}, {"member": "AbA CaC AcA", "r²SCAN+rVV10": 1.379, "LDA": 1.088, "HSE06": 1.792}], "agreement": {"margin": 0.01, "all methods": {"on_each_member's_sign": {"agree": 6, "disagree": 0}, "on_each_pair's_order": {"agree": 0, "disagree": 8, "too_close_to_tell": 7}}, "LDA against r²SCAN+rVV10": {"on_each_member's_sign": {"agree": 6, "disagree": 0}, "on_each_pair's_order": {"agree": 3, "disagree": 1, "too_close_to_tell": 11}, "mean_difference": -0.274, "mean_absolute_difference_as_percent_of_the_mean_size": 20.0, "mean_absolute_difference_in_changes_between_members_as_percent_of_their_mean_size": 135.3}, "HSE06 against r²SCAN+rVV10": {"on_each_member's_sign": {"agree": 6, "disagree": 0}, "on_each_pair's_order": {"agree": 5, "disagree": 1, "too_close_to_tell": 9}, "mean_difference": 0.405, "mean_absolute_difference_as_percent_of_the_mean_size": 29.5, "mean_absolute_difference_in_changes_between_members_as_percent_of_their_mean_size": 157.1}}}]}